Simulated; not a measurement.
{"formula": "Pb2NpO5", "space_group": "Immm", "property": "band gap", "method": {"name": "HSE06, without phonons or spin–orbit coupling", "program": "dft", "known_error": "We have no test on such magnets, and in our tests on four magnetic dioxides of actinides HSE06 missed the measured gap by 0.3 eV on average."}, "notes": ["Whether the gap is direct is judged in the zone of the magnetic cell, which is twice as large as the crystal's primitive cell and folds its bands.", "Spin–orbit coupling, which is left out, splits a partly filled f shell, and may change this gap markedly.", "The remaining notes are on the crystal's structure and ground state.", "A partly filled 5f shell has several states in r²SCAN, and a calculation can end in one that is up to 0.1 eV per atom above the lowest, with another gap and another ranking of the magnetic orders.", "The ground state's moments on neptunium are the spins alone, without the orbital moments that spin–orbit coupling brings. The real moments on neptunium, and their order, may be quite different, or they may vanish.", "r²SCAN puts the filled 5f levels of neptunium too high and the empty ones too low, so the real gap may be much wider than r²SCAN's, as it was by 1.5 to 2 eV in our tests of three dioxides.", "r²SCAN can choose the wrong magnetic order, or give one to a crystal that really has none."], "values": {"band_gap_eV": 3.02, "gap_type": "indirect", "least_direct_gap_eV": 3.12, "band_gap_with_spin_orbit_eV": null}, "structure": {"cell": {"a": 4.236, "b": 5.873, "c": 10.535}, "sites": [["Pb", "4i", 0, 0, 0.3289], ["Np", "2a", 0, 0, 0], ["O", "2b", 0, 0.5, 0.5], ["O", "8l", 0, 0.2353, 0.1432]], "relaxed_in": "r²SCAN", "starting_structure": "a calculated one from the Alexandria database"}, "ground_state": {"method": "r²SCAN", "program": "dft", "energy_above_hull_meV_per_atom": 2, "band_gap_eV": 1.92, "band_gap_with_spin_orbit_eV": 1.6, "magnetic_order": "antiferromagnetic"}, "notes_on_the_results": {"notes": ["HSE06 with spin–orbit coupling isn't set up here for magnets. The change that the coupling makes in r²SCAN would leave a gap of 2.70 eV, but what it does to this partly filled shell there needn't hold in HSE06."]}, "run_times": {"this_property": ["HSE06 single point with band energies, 2 runs (16 atoms, 30 k-points, bands at 5 k-points, spin-polarised): 5.7 to 9.1 min each on 16 vCPUs.", "PBEsol+U single point, 2 runs (16 atoms, 12 k-points, spin-polarised): 11 to 13 s each on 4 vCPUs (Intel Xeon 6975P-C).", "PBEsol+U search for the lowest filling of the orbitals (16 atoms, 12 k-points, spin-polarised, light settings): 16 s on 4 vCPUs (Intel Xeon Platinum 8488C).", "Together these used 4.0 vCPU-hours."]}}